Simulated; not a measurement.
{"defect": "a regular Hf atom, as a place where a carrier may trap itself", "place": "3.4 Å into the amorphous HfO₂ from interface 2, amorphous InGaZn₄O₇ over amorphous HfO₂", "stack": "amorphous HfO₂ on amorphous InGaZn₄O₇", "series": ["regular sites of one stack as traps, in a stack of amorphous HfO₂ on amorphous InGaZn₄O₇"], "model": "The clean cell has 263 atoms and is 11.0 × 11.0 Å in the plane. It repeats 14 Å of amorphous InGaZn₄O₇ and 12 Å of amorphous HfO₂, with no vacuum. The periodic stack has 14 Å of amorphous InGaZn₄O₇ and 12 Å of amorphous HfO₂, with two abrupt interfaces and no hydrogen. Both glasses were melted and quenched together, with walls to keep their cations from mixing, on the learned potential NEP89, and then annealed on the learned potential PET-MAD, while a restraint kept the layers from polarising along the normal. This one was chosen from 10 that r²SCAN relaxed, by their energies, gaps, built-in fields and odd coordinations. r²SCAN aged it by keeping whichever of 560 local disturbances lowered it, and relaxed its atoms and its period at a fixed area. It is one model of many possible local structures.", "method": "Plane-wave PAW DFT in our DFT code, with waves that fade out about a cutoff of 510 eV and end at 561, the one k-point (¼, ¼, ¼) and 0.01 eV of Gaussian smearing. The meta-GGA r²SCAN and the screened hybrid HSE06 each relaxed all the atoms, at a fixed lattice. The learned potential PET-MAD, which knows no charge, relaxed 32 starts near this site and proposed 2 forms. Rough neutral single points, and then the relaxed states' orbitals, suggested which charges could be stable with the Fermi level between about -0.2 and 4.1 eV on HSE06's scale below. No charge past ±4 was tried, nor past ±2 in a cell that differs from the clean one only by an O atom or an added H. r²SCAN relaxed the likeliest forms, and some that were built by rule, with the charge 0 or −1. In each charge that it held, it also relaxed any new form among the lowest two that another learned potential found from those forms and 32 or more distortions. That search had two rounds, whose starts and forms are counted together, repeats included. The second had more and other distortions, and handed up to twice as many forms to r²SCAN. HSE06 relaxed the lowest of them and further starts, with the charge 0 or −1. Each charge's lowest state was then solved again, in every functional, with a free spin and a search for lower electronic states. A charge counts only if it stays at the defect. Its periodic images are removed by this study's own solution of Komsa and Pasquarello's model, with a Gaussian charge and a fitted dipole between layers of calculated permittivity, lined up at the far atoms. As a check, HSE06 relaxed each state again in a cell of twice the area, without that search. A layer's band edges are calculated apart, in the same functional on a k-mesh, and lined up by the potential at its inner atoms. They are the bulk material's, and lack a thin layer's confinement, though a monolayer's are those of the lone sheet. A crystal's have r²SCAN's shift from spin–orbit coupling, which nothing else has, and a glass's lie in the tails of its bands. No energy has vibrations or temperature.", "known_errors": "Against 10 measured levels of dangling bonds at Si and SiC under SiO₂, HSE06 was 0.58 eV off on average (28% of the gap). That failed our check, as it did no better between like cases than predicting no change. On Si its +1/0 levels were on average 0.31 eV too low (28%), and its 0/−1 levels 0.13 eV too high (12%). On SiC those of a C adatom over a second-layer C, which may not be the measured centre, were 2.01 eV too high (62%). Against 46 measured levels of main-group defects in bulk crystals, placed in the middle of such stacks' channels, HSE06 gave a value for 43, and was 0.13 eV off on average (7% of the gap). That missed our marks, but beat predicting no change between like cases. Against 24 measured levels of transition metals placed likewise, HSE06 was 0.18 eV off on average (13% of the gap). That passed our check. Against 9 measured levels in insulators, which are less surely assigned, HSE06 gave a value for 7, and was 0.54 eV off on average (8% of the insulator's calculated gap), mostly too low. That missed our marks, but beat predicting no change between like cases. Against 36 measured valence offsets at insulators, HSE06 was 0.73 eV off on average (36% of their size), mostly too low. That missed our marks, but beat predicting no change between like cases. HSE06's isotropic hyperfine couplings were a median of 22% from 9 measured ones. That missed our marks, but beat predicting no change between like cases. A 4×4 k-mesh moved r²SCAN's formation energies of seven defects by up to 0.03 eV (about 1%) in a stack on Si that is 12 Å wide, and a Si vacancy's by 0.18 eV (about 5%) in one of 11 Å. The search for forms had one round unless the method says two, and it can miss a lower one, above all in a glass. After one round, a harder search put some charge over 0.1 eV lower in r²SCAN in 18 of 70 random defects, by 0.55 eV on average (19% of those formation energies) and up to 1.3. After two, a third round did so in 8 of 50 others, by 0.47 eV on average (23% of those formation energies) and up to 1.0. A state with fewer than two unpaired electrons had our DFT code's light search for lower electronic states, and its standard one lowered none of 180 such states. In 139 defects, VASP's r²SCAN levels on the same structures differed by 0.02 eV on average (0.8% of the first layer's HSE06 gap).", "notes": ["The clean stack has this site as it stands, so the formation energies are only those of charging or reshaping it.", "None of the other charges that were tried gave HSE06 a deep level in that range. This cell can't show a shallow level.", "The defect may have further levels in its own layer's wider gap, since a charge whose orbital lies in the bands of amorphous InGaZn₄O₇ can't be kept on it here.", "In HSE06 the valence band of amorphous HfO₂ reaches into the gap of amorphous InGaZn₄O₇, to 0.08 eV, so a level or a Fermi level under that lies in that band."], "conventions": "Edges, levels and orbitals count from each functional's own valence edge of amorphous InGaZn₄O₇, where that layer comes nearest to the defect. A formation energy has the Fermi level there. Atoms keep their numbers in the clean stack. The near atoms' places count from the defect's centre, with z across the layers. Each is at its periodic image nearest that, so a bond may cross the cell's edge. An IAO charge is an atom's charge in our DFT code's intrinsic atomic orbitals.", "the_site_in_the_clean_stack_in_HSE06": {"atoms": [{"atom": "Hf171", "bonds_angstrom": ["O 1.881", "O 2.047", "O 2.065", "O 2.110", "O 2.163", "O 2.663"], "iao_charge": 1.5}]}, "band_edges_eV": {"HSE06": {"amorphous InGaZn₄O₇": {"valence": 0.0, "conduction": 2.47}, "amorphous HfO₂": {"valence": 0.08, "conduction": 5.63}}, "HISS": {"amorphous InGaZn₄O₇": {"valence": 0.0, "conduction": 3.4}, "amorphous HfO₂": {"valence": 0.06, "conduction": 6.42}}, "TASK": {"amorphous InGaZn₄O₇": {"valence": 0.0, "conduction": 2.25}, "amorphous HfO₂": {"valence": -0.11, "conduction": 5.21}}, "r²SCAN": {"amorphous InGaZn₄O₇": {"valence": 0.0, "conduction": 1.32}, "amorphous HfO₂": {"valence": -0.04, "conduction": 4.4}}}, "lowest held charges as the Fermi level rises through the gap of amorphous InGaZn₄O₇": {"HSE06": ["0"], "HISS": ["0"], "TASK": ["0"], "r²SCAN": ["0"]}, "charge_states": [{"charge": "0", "formation_energy_eV": {"HSE06": 0.0, "HISS": 0.0, "r²SCAN": 0.0}, "in_HSE06": {"net_spin_moment_mu_B": 0, "atoms": [{"atom": "Hf171", "bonds_angstrom": {"O94": 1.881, "O88": 2.047, "O75": 2.064, "O248": 2.11, "O247": 2.163, "O119": 2.665}, "iao_charge": 1.5, "iao_charge_in_the_clean_stack": 1.5}], "largest_move_of_a_host_atom_angstrom": {"within 5 Å": 0.0, "beyond": 0.01}, "included_correction_for_periodic_images_eV": 0.0, "near_atoms_angstrom": {"Hf171": [0.0, 0.0, 0.0], "O94": [-1.22, -1.42, -0.16], "O88": [-0.5, 0.99, 1.72], "O75": [0.61, 0.3, -1.95], "O248": [1.66, -1.2, 0.49], "O247": [-1.56, 1.25, -0.83], "O119": [0.6, 2.59, 0.22], "O227": [2.78, 1.19, -0.5], "O202": [-0.56, -1.79, 2.46], "Hf152": [-1.43, 3.02, 0.32], "Hf159": [-1.11, 0.99, -3.06], "Hf173": [1.1, -2.8, 1.71], "Hf180": [0.95, 2.48, 2.32], "Hf165": [1.73, 2.7, -1.47], "Hf147": [-2.41, -2.22, 1.35], "Hf163": [1.22, -1.46, -3.05], "O205": [0.37, -3.03, -1.96]}}, "change of HSE06's formation energy in a cell of twice the area, eV": 0.0}], "charges_tried_and_not_held": {"HSE06": {"−1": "an electron lay in the stack's own empty states, wholly or in part"}, "r²SCAN": {"−1": "an electron lay in the stack's own empty states, wholly or in part"}}, "run_times": ["r²SCAN relaxation in our DFT code, 3 runs (263 atoms): 98 to 318 s each on 16 vCPUs (AMD EPYC, Intel Xeon).", "search of the defect's forms with the learned potential PET-MAD, 2 runs (263 atoms): 113 to 199 s each on 16 vCPUs (AMD EPYC, Intel Xeon).", "r²SCAN single point with a search for lower states in our DFT code, 2 runs (263 atoms): 173 to 269 s each on 32 vCPUs (AMD EPYC).", "r²SCAN rough single points on the proposed forms in our DFT code (263 atoms): 80 s on 16 vCPUs (AMD EPYC 9755).", "relaxations with a learned potential, and not DFT, 2 runs (263 atoms): 6 to 7 s each on one shared H100.", "HSE06 relaxation in our DFT code, 2 runs (263 to 526 atoms): 42 to 44 s each on one H200.", "HSE06 single point with a search for lower states in our DFT code (263 atoms): 1,211 s on 32 vCPUs (AMD EPYC).", "HSE06 relaxation in our DFT code (263 atoms): 463 s on 32 vCPUs (AMD EPYC).", "HSE06 relaxation in our DFT code, 2 runs (263 to 526 atoms): 40 to 46 s each on one H100.", "HSE06 single point with a search for lower states in our DFT code (263 atoms): 68 s on one H100.", "HISS single point with a search for lower states in our DFT code (263 atoms): 81 s on one H100.", "HISS single point with a search for lower states in our DFT code (263 atoms): 1,617 s on 32 vCPUs (AMD EPYC).", "TASK single point with a search for lower states in our DFT code (263 atoms): 19 s on one H100.", "TASK single point with a search for lower states in our DFT code (263 atoms): 174 s on 32 vCPUs (AMD EPYC)."]}